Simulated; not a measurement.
{"formula": "BiCuOSe", "space_group": "P4/nmm", "property": "the gap in a hybrid made for molecules, with unscreened exchange at long range", "method": {"name": "a long-range corrected hybrid, starting from the crystal as relaxed in r²SCAN", "program": "dft", "settings": {"hybrid": "LC-wPBE"}, "run_in": "LC-ωPBE", "as_run": ["The DFT code calculated the crystal as relaxed in r²SCAN, with no atom moved, in LC-ωPBE, which has no exact exchange at short range and 100% at long range, on PBE."], "in_general": "CAM-B3LYP (Yanai et al., 2004) and LC-ωPBE (Vydrov and Scuseria, 2006) lack a crystal's screening. Spin–orbit coupling and zero-point motion are left out. Allowing for those, in our tests CAM-B3LYP's gaps were 1 to 3 eV too wide in semiconductors and main-group oxides, and LC-ωPBE's 4 to 5, reaching 5 and 7 with partly filled d shells. CAM-B3LYP was within about 1 eV in alkali halides and alkaline-earth fluorides. The DFT code gives the levels and the moments. Our own scripts find the band edges, taking levels between the k-mesh's points from a like hybrid of shorter range.", "caveats": ["Spin–orbit coupling, which is left out, may narrow this gap. In our tests on 266 insulators with bismuth, pooled over methods from PBE and r²SCAN to hybrids and G₀W₀, it took 0.45 eV off the gap in the median, and up to 1.7."]}, "notes": ["The DFT code calculated the crystal as relaxed in r²SCAN, with no atom moved, in LC-ωPBE, which has no exact exchange at short range and 100% at long range, on PBE."], "values": {"band_gap_by_LC-ωPBE_in_eV": 5.22}, "structure": {"origin_choice": 2, "cell": {"a": 3.916, "c": 9.035}, "sites": [["Bi", "2c", 0.25, 0.25, 0.3612], ["Cu", "2a", 0.75, 0.25, 0], ["O", "2b", 0.75, 0.25, 0.5], ["Se", "2c", 0.25, 0.25, 0.8276]], "relaxed_in": "r²SCAN", "starting_structure": "a calculated one from the Materials Project"}, "notes_on_the_results": {"notes": ["Band gap (LC-ωPBE): 5.22 eV, indirect, from a point near k = (0.19, 0.17, 0.01) to Z. The least direct gap is 5.41 eV, at Z. Spin–orbit coupling, which is left out, may narrow this gap. In our tests on 266 insulators with bismuth, pooled over methods from PBE and r²SCAN to hybrids and G₀W₀, it took 0.45 eV off the gap in the median, and up to 1.7. r²SCAN's own gap is 0.56 eV, and its least direct gap is 0.63 eV. Here k is in the reciprocal axes of the conventional cell."]}, "run_times": {"this_calculation": ["LC-ωPBE single point (8 atoms, 147 k-points): 31 s on 16 vCPUs (AMD EPYC).", "The DFT code, double-range-separated hybrid single point with band energies (8 atoms, 147 k-points, bands at 8 k-points): 86 s on 16 vCPUs (AMD EPYC).", "Together these used 31 vCPU-minutes."]}}